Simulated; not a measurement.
{"formula": "Ag2HgCl4", "space_group": "I-4", "property": "orbital make-up of the electronic states", "method": {"name": "r²SCAN+rVV10, with Löwdin's projections of the states", "program": "our DFT code", "known_error": "In our tests on 61 crystals, our DFT code and VASP agreed within 0.05 eV on a centre and 1 point on a share nine times in ten, but another choice of orbitals often changes a share by 10 to 60% of itself, and typically moves a centre by 0.1 eV, or by 0.3 for an early metal's d and 0.7 for a metal's p."}, "notes": ["Our DFT code projects the states on free atoms' orbitals, made orthogonal by Löwdin's method, and our own script averages over energy, so counts and shares are approximate.", "A shell's centre is the mean energy of the middle 80% of its filled states, over all its element's atoms, and its marks are the means around their 10% and 90% points. Its count includes its share of the bonds, so a formally empty shell has one too.", "Energies are from the valence-band top, and states are counted down to −12 eV, or −17 for Hg 5d and Cl 3p. A shell may have gaps between its marks, so its centre is a mean and needn't be a level. Weight in a distant band can pull a mark far out, and the centre too.", "The shares of the highest filled and the lowest empty state are means over any states that are degenerate with them. Those within 0.3 eV can differ, since a flatter band nearby can outweigh that state.", "These states are calculated without spin–orbit coupling, which would split Hg 5d.", "The remaining notes are on the crystal's structure and ground state.", "r²SCAN+rVV10 puts Cu's and Ag's filled d levels too high, so such a compound's gap is typically 1 to 2 eV too narrow, and can close."], "caution": "Some of these results are doubtful; see the notes after them.", "values": {"filled_shells": {"Ag 4d": {"electrons_per_atom": 9.9, "centre_eV": -1.96, "lower_mark_eV": -3.6, "upper_mark_eV": -0.6}, "Hg 5d": {"electrons_per_atom": 10.0, "centre_eV": -6.24, "lower_mark_eV": -6.6, "upper_mark_eV": -4.1}, "Cl 3p": {"electrons_per_atom": 5.6, "centre_eV": -2.75, "lower_mark_eV": -5.0, "upper_mark_eV": -0.7}}, "shares_within_0.3_eV_of_the_valence_band_top_percent": {"Ag 4d": 51, "Cl 3p": 47, "the rest": 2}, "shares_within_0.3_eV_of_the_conduction_band_bottom_percent": {"Cl 3p": 23, "Ag 4d": 2, "Hg 5d": 1, "the rest": 74}, "shares_of_the_highest_filled_state_percent": {"Cl 3p": 50, "Ag 4d": 49, "the rest": 1}, "shares_of_the_lowest_empty_state_percent": {"Cl 3p": 19, "Ag 4d": 2, "Hg 5d": 1, "the rest": 78}}, "structure": {"cell": {"a": 6.564, "c": 7.774}, "sites": [["Ag", "2a", 0, 0, 0], ["Ag", "2c", 0, 0.5, 0.25], ["Hg", "2b", 0, 0, 0.5], ["Cl", "8g", 0.2302, 0.2608, 0.6424]], "relaxed_in": "r²SCAN+rVV10", "starting_structure": "a calculated one from the Open Quantum Materials Database"}, "ground_state": {"method": "r²SCAN+rVV10", "program": "our DFT code", "energy_above_hull_meV_per_atom": 71, "magnetic_order": "none"}, "notes_on_the_results": {"notes": ["The rest of the states lies in shells that aren't named, such as most elements' outer s, or in no orbital, as between the atoms. At the conduction-band bottom it is so large that the named shells are a poor description. Most metals' empty p shells aren't projected on, so their neighbours' counts and shares take in part of that weight.", "The remaining notes are on the crystal's structure and ground state.", "The crystal's relaxation moved far from the starting structure."]}, "run_times": {"this_property": ["Our DFT code, r²SCAN+rVV10 single point with density of states (7 atoms, 6×6×6 k-mesh, 12×12×12 k-mesh for the density of states): 25 s on 16 vCPUs (Intel Xeon)."]}}